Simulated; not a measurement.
{"formula": "Ga2S3", "space_group": "Cc", "property": "the optical frequencies, with the atoms that move in each", "method": {"name": "lattice dynamics at Γ, starting from the crystal as relaxed in r²SCAN0", "program": "our DFT code", "run_in": "r²SCAN0", "as_run": ["Our DFT code calculated the vibrations at Γ by perturbation theory in r²SCAN0, for the relaxed crystal. The force constants come from a coarser k-mesh than usual, and are corrected by the change that r²SCAN shows between the two."], "in_general": "The harmonic frequencies at the zone centre of the primitive cell are calculated in the ground state's own method and magnetic order, for a metal or an insulator. They leave out the longitudinal shift, anharmonicity and the rest of the zone, so they can't show that a crystal is stable. Against 15 or more crystals' measurements, r²SCAN's and HSE06's highest frequency was typically 2 or 3% off, more if soft. Our DFT code gives the force constants, or VASP the forces on displaced atoms, from which our own scripts take them. The scripts impose the crystal's symmetry and the acoustic sum rule, and find the modes."}, "notes": ["Our DFT code calculated the vibrations at Γ by perturbation theory in r²SCAN0, for the relaxed crystal. The force constants come from a coarser k-mesh than usual, and are corrected by the change that r²SCAN shows between the two."], "structure": {"cell": {"a": 11.228, "b": 6.445, "c": 7.038, "beta": 121.15}, "sites": [["Ga", "4a", 0, 0.0666, 0], ["Ga", "4a", 0.1589, 0.4024, 0.4902], ["S", "4a", 0.0316, 0.412, 0.108], ["S", "4a", 0.2013, 0.0897, 0.6333], ["S", "4a", 0.3634, 0.4155, 0.1174]], "relaxed_in": "r²SCAN0", "starting_structure": "a measured one from the Crystallography Open Database"}, "values": {"lowest_optical_vibration_at_Γ_in_cm⁻¹": 76, "highest_vibration_at_Γ_without_the_longitudinal_shift_in_cm⁻¹": 421}, "notes_on_the_results": {"notes": ["Optical vibrations at Γ in cm⁻¹, each with the element that has the largest share of its kinetic energy: 76 (58% Ga), 85 (64% Ga), 91 (70% S), 103 (72% Ga), 119 (62% S), 119 (77% Ga), 147 (54% Ga), 150 (68% Ga), 152 (51% Ga), 163 (61% Ga), 177 (53% S), 232 (86% S), 273 (60% Ga), 283 (51% S), 291 (52% S), 316 (72% S), 333 (80% S), 339 (78% S), 340 (85% S), 343 (80% S), 362 (97% S), 364 (88% S), 365 (94% S), 395 (65% S), 396 (69% S), 421 (80% S), 421 (80% S). In a polar crystal these are the transverse frequencies.", "Each element's frequency in cm⁻¹, if one of its atoms moved in every primitive cell, all in step, with the other atoms held, as a root mean square over sites and directions: Ga 215 and S 293. The root mean square of all the frequencies at Γ, with the three acoustic ones as zero, is 265 cm⁻¹."]}, "run_times": {"this_calculation": ["Our DFT code, r²SCAN0 DFPT Γ-point phonons with their ground state (10 atoms, 16 k-points): 22 min on 16 vCPUs (AMD EPYC).", "Our DFT code, r²SCAN DFPT Γ-point phonons with their ground state, 2 runs (10 atoms): 17 s (16 k-points) and 19 s (72 k-points) on 16 vCPUs.", "Together these used 6.1 vCPU-hours."]}}